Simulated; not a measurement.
{"formula": "PbNiCo3O8", "space_group": "C2/m", "property": "band gap and magnetic moments under pressure", "method": {"name": "r²SCAN+U (U = 2.4 eV on Ni and 2.3 eV on Co), from cells of slightly less and more volume with the shape and atoms relaxed, at 0 K", "program": "dft", "known_error": "In our tests of r²SCAN on nine mostly stiff crystals without moments, the gap's dE/d ln V was on average 1.0 eV from the measured one and its dE/dP 7 meV per GPa, though a soft crystal's error per GPa can be many times that, and those tests say nothing of a magnet's slopes."}, "notes": ["The slopes leave out spin–orbit coupling, which can change them.", "The remaining notes are on the crystal's structure and ground state.", "In our tests on oxides, the gap in r²SCAN with a U missed measured ones by 0.5 eV on average, and was about as often too wide as too narrow.", "r²SCAN+U can choose the wrong magnetic order, or give one to a crystal that really has none.", "With a U, an order of the d orbitals can distort a crystal far more than it really does."], "caution": "Some of these results are doubtful; see the notes after them.", "structure": {"cell": {"a": 9.795, "b": 5.735, "c": 6.265, "beta": 122.1}, "sites": [["Pb", "2a", 0, 0, 0], ["Ni", "2d", 0, 0.5, 0.5], ["Co", "2c", 0, 0, 0.5], ["Co", "4f", 0.25, 0.25, 0.5], ["O", "4i", 0.2228, 0, 0.6756], ["O", "4i", 0.2568, 0, 0.3063], ["O", "8j", 0.0211, 0.2343, 0.3062]], "relaxed_in": "r²SCAN+U (U = 2.4 eV on Ni and 2.3 eV on Co)", "starting_structure": "a calculated one, made by putting other elements into a structure from the Materials Project or the Crystallography Open Database and relaxing it with the learned potential PET-OMat"}, "values": {"gap_slope_with_pressure_meV_per_GPa": null, "gap_slope_with_log_volume_eV": null, "least_direct_gap_slope_with_log_volume_eV": null, "log_moment_slope_with_log_volume": 0.47, "hydrostatic_bulk_modulus_GPa": 123}, "ground_state": {"method": "r²SCAN+U", "program": "dft", "energy_above_hull_meV_per_atom": 78, "band_gap_eV": 0.57, "band_gap_with_spin_orbit_eV": 0.58, "magnetic_order": "antiferromagnetic"}, "notes_on_the_results": {"notes": ["With 2% less and more volume (steps of 0.02 in ln V), and the shape and atoms relaxed, in the same magnetic order, the pressure changes by +2.60 and −2.33 GPa, which is a bulk modulus of 123 GPa. Each 1% of volume changes a by 0.24%, b by 0.24% and c by 0.45%, and the angles too.", "The r²SCAN+U gap changes by +88 meV when squeezed and by −101 meV when stretched. Those make no single slope. The squeezed side alone gives a dE/d ln V of −4.38 eV and the stretched side −5.03, and neither counts as a result.", "The least direct gap changes by +88 meV when squeezed and by −101 meV when stretched. Those make no single slope. The squeezed side alone gives a dE/d ln V of −4.38 eV and the stretched side −5.03, and neither counts as a result.", "The integral of the spin density's size, which is 0.27 μB per atom, changes by −0.91% when squeezed and by +0.98% when stretched, so d ln m/d ln V is 0.47.", "The remaining notes are on the crystal's structure and ground state.", "The crystal's relaxation began in space group R-3m with 13 atoms in the primitive cell, and didn't keep that symmetry.", "The ground state's band edges weren't searched for again with spin–orbit coupling, so its gap with that may be too wide."]}, "run_times": {"this_property": ["r²SCAN+U relaxation in a fixed cell, 9 runs (52 atoms, 90 k-points, spin-polarised): from 5.9 min (5 steps) to 40 min (6 steps) on 16 vCPUs, summing to 2.2 h.", "r²SCAN+U single point with band energies, 3 runs (52 atoms, 90 k-points, bands at 55 k-points, spin-polarised): 3.8 to 5.7 min each on 16 vCPUs (Intel Xeon), summing to 15 min.", "Together these used 39 vCPU-hours."]}}